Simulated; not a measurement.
{"formula": "Mg6ZnCoO8", "space_group": "P4/mmm", "property": "electric field gradients and quadrupole couplings", "method": {"name": "r²SCAN+U (U = 2.3 eV on Co)", "program": "dft", "known_error": "In our tests on 74 crystals, none a known magnet or with a U, 83 quadrupole couplings lay typically 10% from the measured ones, but small ones can be far off, and in four salts with nearly degenerate d orbitals Fe's Mössbauer splittings were mostly 1.6 to 3 times too large."}, "notes": ["The gradients are for atoms at rest. Vzz is the tensor's principal value of largest size. A coupling is the size of eQVzz/h, for the isotope's tabulated quadrupole moment Q (Stone, IAEA, INDC(NDS)-0833, 2021). A site's number counts its element's sites in the structure's order.", "The gradients are those of the magnetic state, whose order, uneven filling of the orbitals or slight distortion can give a site a gradient or an asymmetry that the structure's symmetry forbids. Where it makes a site's atoms differ, the largest is given. An NQR line leaves out the hyperfine field of that order, which would split it.", "The remaining notes are on the crystal's structure and ground state.", "In our tests on oxides, the gap in r²SCAN with a U missed measured ones by 0.5 eV on average, and was about as often too wide as too narrow.", "r²SCAN+U can choose the wrong magnetic order, or give one to a crystal that really has none."], "caution": "The crystal's structure or ground state is in some doubt; see the notes after the results.", "values": {"sites": {"Mg1": {"Vzz_1e21_V_per_m2": -0.064, "asymmetry": 0.17, "isotope": "25Mg", "quadrupole_coupling_size_MHz": 0.307, "highest_NQR_line_MHz": 0.091}, "Mg2": {"Vzz_1e21_V_per_m2": -0.092, "asymmetry": 0.22, "isotope": "25Mg", "quadrupole_coupling_size_MHz": 0.441, "highest_NQR_line_MHz": 0.131}, "Mg3": {"Vzz_1e21_V_per_m2": -0.087, "asymmetry": 0.21, "isotope": "25Mg", "quadrupole_coupling_size_MHz": 0.42, "highest_NQR_line_MHz": 0.125}, "Zn": {"Vzz_1e21_V_per_m2": 0.113, "asymmetry": 0.54, "isotope": "67Zn", "quadrupole_coupling_size_MHz": 0.332, "highest_NQR_line_MHz": 0.095}, "Co": {"Vzz_1e21_V_per_m2": 10.8, "asymmetry": 0.02, "Vzz_axis": "at 55° to its shortest bond (to O)", "isotope": "59Co", "quadrupole_coupling_size_MHz": 110, "highest_NQR_line_MHz": 23.5}, "O1": {"Vzz_1e21_V_per_m2": 3.54, "asymmetry": 0.32, "isotope": "17O", "quadrupole_coupling_size_MHz": 2.19, "highest_NQR_line_MHz": 0.645}, "O2": {"Vzz_1e21_V_per_m2": 3.55, "asymmetry": 0.0, "isotope": "17O", "quadrupole_coupling_size_MHz": 2.2, "highest_NQR_line_MHz": 0.659}, "O3": {"Vzz_1e21_V_per_m2": 0.013, "asymmetry": 0.13, "isotope": "17O", "quadrupole_coupling_size_MHz": 0.0083, "highest_NQR_line_MHz": 0.0025}, "O4": {"Vzz_1e21_V_per_m2": 3.5, "asymmetry": 0.16, "isotope": "17O", "quadrupole_coupling_size_MHz": 2.17, "highest_NQR_line_MHz": 0.646}}}, "structure": {"cell": {"a": 4.221, "c": 8.444}, "sites": [["Mg", "1a", 0, 0, 0], ["Mg", "1b", 0, 0, 0.5], ["Mg", "4i", 0, 0.5, 0.2501], ["Zn", "1c", 0.5, 0.5, 0], ["Co", "1d", 0.5, 0.5, 0.5], ["O", "2e", 0, 0.5, 0.5], ["O", "2f", 0, 0.5, 0], ["O", "2g", 0, 0, 0.2501], ["O", "2h", 0.5, 0.5, 0.25]], "relaxed_in": "r²SCAN+U (U = 2.3 eV on Co)", "starting_structure": "a calculated one from the Materials Project"}, "ground_state": {"method": "r²SCAN+U", "program": "dft", "energy_above_hull_meV_per_atom": 12, "magnetic_order": "antiferromagnetic"}, "notes_on_the_results": {"notes": ["By Löwdin's projections, Co's d orbitals hold 7.30 electrons, and dxy + dx²−y² − (dxz + dyz)/2 − dz² is +0.42, with z along the axis of Vzz. These counts move charge from anions to cations, so they compare only between sites with like neighbours, and to about 0.03 electron. A positive imbalance makes Vzz more positive, but uneven p orbitals, which aren't counted, often outweigh it.", "The remaining notes are on the crystal's structure and ground state.", "The electrons with a U may settle in several states, and this is the lowest that a search found in this cell."]}, "run_times": {"this_property": ["r²SCAN+U single point with electric field gradients (32 atoms, 140 k-points, spin-polarised): 41 s on 16 vCPUs (AMD EPYC).", "r²SCAN+U single point (32 atoms, 140 k-points, spin-polarised): 48 s on 16 vCPUs (AMD EPYC).", "Together these used 24 vCPU-minutes."]}}